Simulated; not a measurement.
{"formula": "NiSeO3", "space_group": "Pnma", "property": "infrared spectrum", "method": {"name": "r²SCAN+U (U = 2.4 eV on Ni), from the harmonic vibrations at Γ and the Born charges, with those charges from Berry phases, and with the electronic permittivity in HSE06", "program": "dft", "known_error": "In our tests of r²SCAN on 200 measured infrared and Raman lines of 41 crystals, half of the frequencies were within 1.6% and nine in ten within 7%, soft ones worst, but no intensity was compared with a measurement; none of those tests was on a magnet."}, "notes": ["By symmetry, the optical modes are 7Ag + 5B1g + 7B2g + 5B3g, seen in Raman spectra alone; 9B1u + 7B2u + 9B3u, seen in infrared spectra alone; and 8Au, seen in neither.", "The lines are at their harmonic, transverse frequencies. Stability away from Γ wasn't calculated. Intensities are areas, averaged over directions and for a mole of the formula as it's written. A relative one has the largest as 100, and is null where symmetry forbids the line. Brackets give the direction of the field that is absorbed. Only the main shares of the kinetic energy are given. A line with no motion named may still stretch bonds.", "The remaining notes are on the crystal's structure and ground state.", "A real form can lie above another if it is made at high pressure or temperature. DFT can also misrank two forms, as r²SCAN puts rutile above anatase, and hcp Co above bcc.", "In our tests on oxides of divalent Mn or Ni, the gap in r²SCAN with a U was mostly too narrow, by up to 1.8 eV.", "r²SCAN+U can choose the wrong magnetic order, or give one to a crystal that really has none."], "caution": "Some of these results are doubtful; see the notes after them.", "structure": {"cell": {"a": 5.903, "b": 7.548, "c": 4.949}, "sites": [["Ni", "4a", 0, 0, 0], ["Se", "4c", 0.0212, 0.25, 0.4805], ["O", "4c", 0.0719, 0.25, 0.8237], ["O", "8d", 0.183, 0.0753, 0.361]], "relaxed_in": "r²SCAN+U (U = 2.4 eV on Ni)", "starting_structure": "a calculated one from the Materials Project"}, "values": {"infrared_active_lines": 25, "strongest_line_cm-1": 647, "its_intensity_km_per_mol": 660, "total_intensity_km_per_mol": 2799, "highest_polar_longitudinal_frequency_cm-1": 796, "lines": [{"frequency_cm-1": 127, "symmetry": "B2u (∥ b)", "relative_intensity": 1, "raman_active": false, "kinetic_energy": "Ni 73%, O 20%"}, {"frequency_cm-1": 134, "symmetry": "Au", "relative_intensity": null, "raman_active": false, "kinetic_energy": "Se 52%, Ni 34%"}, {"frequency_cm-1": 137, "symmetry": "B3u (∥ a)", "relative_intensity": 0, "raman_active": false, "kinetic_energy": "Ni 50%, Se 41%"}, {"frequency_cm-1": 146, "symmetry": "B1u (∥ c)", "relative_intensity": 2, "raman_active": false, "kinetic_energy": "Se 45%, Ni 42%"}, {"frequency_cm-1": 153, "symmetry": "Ag", "relative_intensity": null, "raman_active": true, "kinetic_energy": "Se 76%, O 24%", "motion": "shifts SeO₃ groups"}, {"frequency_cm-1": 159, "symmetry": "B3g", "relative_intensity": null, "raman_active": true, "kinetic_energy": "Se 73%, O 27%", "motion": "shifts SeO₃ groups"}, {"frequency_cm-1": 165, "symmetry": "B2g", "relative_intensity": null, "raman_active": true, "kinetic_energy": "Se 77%, O 23%", "motion": "shifts SeO₃ groups"}, {"frequency_cm-1": 170, "symmetry": "B1g", "relative_intensity": null, "raman_active": true, "kinetic_energy": "Se 72%, O 28%", "motion": "shifts SeO₃ groups"}, {"frequency_cm-1": 171, "symmetry": "Au", "relative_intensity": null, "raman_active": false, "kinetic_energy": "Ni 85%"}, {"frequency_cm-1": 175, "symmetry": "Au", "relative_intensity": null, "raman_active": false, "kinetic_energy": "Ni 78%"}, {"frequency_cm-1": 189, "symmetry": "B2u (∥ b)", "relative_intensity": 0, "raman_active": false, "kinetic_energy": "Ni 93%"}, {"frequency_cm-1": 189, "symmetry": "Ag", "relative_intensity": null, "raman_active": true, "kinetic_energy": "Se 70%, O 30%", "motion": "shifts SeO₃ groups"}, {"frequency_cm-1": 204, "symmetry": "B3u (∥ a)", "relative_intensity": 2, "raman_active": false, "kinetic_energy": "Ni 77%, Se 20%"}, {"frequency_cm-1": 209, "symmetry": "B1u (∥ c)", "relative_intensity": 0, "raman_active": false, "kinetic_energy": "Ni 97%"}, {"frequency_cm-1": 211, "symmetry": "B2g", "relative_intensity": null, "raman_active": true, "kinetic_energy": "Se 81%, O 19%", "motion": "shifts SeO₃ groups"}, {"frequency_cm-1": 214, "symmetry": "Au", "relative_intensity": null, "raman_active": false, "kinetic_energy": "Ni 45%, O 42%"}, {"frequency_cm-1": 228, "symmetry": "B3u (∥ a)", "relative_intensity": 6, "raman_active": false, "kinetic_energy": "Ni 68%, Se 18%"}, {"frequency_cm-1": 230, "symmetry": "B1u (∥ c)", "relative_intensity": 13, "raman_active": false, "kinetic_energy": "Ni 64%, Se 22%"}, {"frequency_cm-1": 232, "symmetry": "B2u (∥ b)", "relative_intensity": 16, "raman_active": false, "kinetic_energy": "Ni 65%, O 20%"}, {"frequency_cm-1": 234, "symmetry": "Au", "relative_intensity": null, "raman_active": false, "kinetic_energy": "O 60%, Ni 39%"}, {"frequency_cm-1": 238, "symmetry": "B1u (∥ c)", "relative_intensity": 5, "raman_active": false, "kinetic_energy": "O 35%, Se 33%, Ni 32%"}, {"frequency_cm-1": 256, "symmetry": "Ag", "relative_intensity": null, "raman_active": true, "kinetic_energy": "O 90%", "motion": "turns SeO₃ groups"}, {"frequency_cm-1": 260, "symmetry": "B3u (∥ a)", "relative_intensity": 4, "raman_active": false, "kinetic_energy": "Ni 52%, O 28%, Se 20%"}, {"frequency_cm-1": 275, "symmetry": "B2u (∥ b)", "relative_intensity": 8, "raman_active": false, "kinetic_energy": "O 70%, Ni 20%", "motion": "turns SeO₃ groups"}, {"frequency_cm-1": 288, "symmetry": "B2g", "relative_intensity": null, "raman_active": true, "kinetic_energy": "O 94%", "motion": "turns SeO₃ groups"}, {"frequency_cm-1": 293, "symmetry": "B3u (∥ a)", "relative_intensity": 3, "raman_active": false, "kinetic_energy": "O 76%", "motion": "turns SeO₃ groups"}, {"frequency_cm-1": 302, "symmetry": "B1g", "relative_intensity": null, "raman_active": true, "kinetic_energy": "O 95%", "motion": "turns SeO₃ groups"}, {"frequency_cm-1": 312, "symmetry": "B1u (∥ c)", "relative_intensity": 19, "raman_active": false, "kinetic_energy": "O 63%, Ni 32%", "motion": "turns SeO₃ groups"}, {"frequency_cm-1": 312, "symmetry": "B3g", "relative_intensity": null, "raman_active": true, "kinetic_energy": "O 98%", "motion": "turns SeO₃ groups"}, {"frequency_cm-1": 330, "symmetry": "B1g", "relative_intensity": null, "raman_active": true, "kinetic_energy": "O 96%", "motion": "turns SeO₃ groups"}, {"frequency_cm-1": 335, "symmetry": "Au", "relative_intensity": null, "raman_active": false, "kinetic_energy": "O 83%, Ni 16%", "motion": "turns SeO₃ groups"}, {"frequency_cm-1": 345, "symmetry": "B2u (∥ b)", "relative_intensity": 16, "raman_active": false, "kinetic_energy": "O 83%", "motion": "turns SeO₃ groups"}, {"frequency_cm-1": 374, "symmetry": "B1u (∥ c)", "relative_intensity": 9, "raman_active": false, "kinetic_energy": "O 88%", "motion": "bends SeO₃ groups"}, {"frequency_cm-1": 388, "symmetry": "B3u (∥ a)", "relative_intensity": 8, "raman_active": false, "kinetic_energy": "O 87%", "motion": "bends SeO₃ groups"}, {"frequency_cm-1": 389, "symmetry": "Ag", "relative_intensity": null, "raman_active": true, "kinetic_energy": "O 92%", "motion": "bends SeO₃ groups"}, {"frequency_cm-1": 421, "symmetry": "B2g", "relative_intensity": null, "raman_active": true, "kinetic_energy": "O 95%", "motion": "bends SeO₃ groups"}, {"frequency_cm-1": 422, "symmetry": "B3g", "relative_intensity": null, "raman_active": true, "kinetic_energy": "O 99%", "motion": "turns SeO₃ groups"}, {"frequency_cm-1": 430, "symmetry": "B1g", "relative_intensity": null, "raman_active": true, "kinetic_energy": "O 100%", "motion": "bends SeO₃ groups"}, {"frequency_cm-1": 434, "symmetry": "B3g", "relative_intensity": null, "raman_active": true, "kinetic_energy": "O 94%", "motion": "bends SeO₃ groups"}, {"frequency_cm-1": 447, "symmetry": "Au", "relative_intensity": null, "raman_active": false, "kinetic_energy": "O 96%", "motion": "bends SeO₃ groups"}, {"frequency_cm-1": 455, "symmetry": "Ag", "relative_intensity": null, "raman_active": true, "kinetic_energy": "O 90%", "motion": "bends SeO₃ groups"}, {"frequency_cm-1": 471, "symmetry": "B2u (∥ b)", "relative_intensity": 27, "raman_active": false, "kinetic_energy": "O 94%", "motion": "bends SeO₃ groups"}, {"frequency_cm-1": 477, "symmetry": "B3u (∥ a)", "relative_intensity": 40, "raman_active": false, "kinetic_energy": "O 85%", "motion": "bends SeO₃ groups"}, {"frequency_cm-1": 481, "symmetry": "B1u (∥ c)", "relative_intensity": 18, "raman_active": false, "kinetic_energy": "O 88%", "motion": "bends SeO₃ groups"}, {"frequency_cm-1": 507, "symmetry": "B2g", "relative_intensity": null, "raman_active": true, "kinetic_energy": "O 94%", "motion": "bends SeO₃ groups"}, {"frequency_cm-1": 647, "symmetry": "B2u (∥ b)", "relative_intensity": 100, "raman_active": false, "kinetic_energy": "O 86%", "motion": "stretches Se–O antisymmetrically"}, {"frequency_cm-1": 655, "symmetry": "B3g", "relative_intensity": null, "raman_active": true, "kinetic_energy": "O 82%, Se 18%", "motion": "stretches Se–O antisymmetrically"}, {"frequency_cm-1": 659, "symmetry": "Au", "relative_intensity": null, "raman_active": false, "kinetic_energy": "O 85%", "motion": "stretches Se–O antisymmetrically"}, {"frequency_cm-1": 666, "symmetry": "Ag", "relative_intensity": null, "raman_active": true, "kinetic_energy": "O 84%, Se 16%", "motion": "stretches Se–O antisymmetrically"}, {"frequency_cm-1": 668, "symmetry": "B1u (∥ c)", "relative_intensity": 93, "raman_active": false, "kinetic_energy": "O 83%, Se 17%", "motion": "stretches Se–O antisymmetrically"}, {"frequency_cm-1": 677, "symmetry": "B2g", "relative_intensity": null, "raman_active": true, "kinetic_energy": "O 85%, Se 15%", "motion": "stretches Se–O antisymmetrically"}, {"frequency_cm-1": 682, "symmetry": "B3u (∥ a)", "relative_intensity": 3, "raman_active": false, "kinetic_energy": "O 82%, Se 17%", "motion": "stretches Se–O antisymmetrically"}, {"frequency_cm-1": 740, "symmetry": "Ag", "relative_intensity": null, "raman_active": true, "kinetic_energy": "O 90%", "motion": "stretches Se–O symmetrically"}, {"frequency_cm-1": 740, "symmetry": "B1g", "relative_intensity": null, "raman_active": true, "kinetic_energy": "O 81%, Se 19%", "motion": "stretches Se–O antisymmetrically"}, {"frequency_cm-1": 749, "symmetry": "B2g", "relative_intensity": null, "raman_active": true, "kinetic_energy": "O 90%", "motion": "stretches Se–O symmetrically"}, {"frequency_cm-1": 754, "symmetry": "B3u (∥ a)", "relative_intensity": 32, "raman_active": false, "kinetic_energy": "O 90%", "motion": "stretches Se–O symmetrically"}, {"frequency_cm-1": 780, "symmetry": "B1u (∥ c)", "relative_intensity": 0, "raman_active": false, "kinetic_energy": "O 89%", "motion": "stretches Se–O symmetrically"}]}, "ground_state": {"method": "r²SCAN+U", "program": "dft", "energy_above_hull_meV_per_atom": 17, "magnetic_order": "antiferromagnetic"}, "notes_on_the_results": {"notes": ["The field's k-mesh was a little too coarse. So HSE06's response is corrected by half of the change that PBEsol+U shows from that mesh to a converged one, since HSE06's electronic permittivity changed by about that share in our tests. Uncorrected, the mean electronic permittivity is 4.20. In our tests HSE06's electronic permittivity was 5% below the measured one in MnO, and 7 to 25% below PBEsol+U's in four oxides.", "The second strongest line, at 668 cm⁻¹, is 93% as strong as the strongest, so a small error could make them change places.", "The Born charges, as means over directions and each element's atoms, are 2.28 for Ni, 3.25 for Se and −1.84 for O.", "The remaining notes are on the crystal's structure and ground state.", "The crystal lies 17 meV per atom above another structure of this formula, one from the Materials Project in space group C2/c."]}, "run_times": {"this_property": ["r²SCAN+U finite-difference Γ-point phonons with their ground state (20 atoms, 54 k-points, spin-polarised): 17 min on 16 vCPUs (AMD EPYC).", "r²SCAN+U single point with Berry-phase polarisation (20 atoms, 60 k-points, spin-polarised): 2.7 min on 4 vCPUs (AMD EPYC).", "r²SCAN+U single point with Berry-phase polarisation, 17 runs (20 atoms, 60 k-points, spin-polarised): 72 s to 1.8 min each on 16 vCPUs, summing to 23 min.", "HSE06 single point (20 atoms, 12 k-points, spin-polarised): 22 s on 16 vCPUs (AMD EPYC).", "HSE06 DFPT permittivity and Born charges with their ground state (20 atoms, 12 k-points, spin-polarised): 17 min on 16 vCPUs (AMD EPYC).", "PBEsol+U single point (20 atoms, 54 k-points, spin-polarised): 30 s on 4 vCPUs (AMD EPYC).", "PBEsol+U single point (20 atoms, 180 k-points, spin-polarised): 16 s on 16 vCPUs (AMD EPYC).", "PBEsol+U single point with band energies, 3 runs (20 atoms, 180 k-points, spin-polarised): from 16 s (bands at 10 k-points) to 29 s (bands at 101 k-points) on 16 vCPUs, summing to 70 s.", "PBEsol+U DFPT permittivity and Born charges with their ground state, 2 runs (20 atoms, spin-polarised): 47 s (12 k-points) and 4.1 min (54 k-points, 96-point k-mesh for the field's response in a reduced basis) on 16 vCPUs (AMD EPYC).", "Together these used 17 vCPU-hours."]}}